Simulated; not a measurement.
{"formula": "Ni5Zn3", "space_group": "Cmmm", "property": "magnetic ground state among collinear orders", "method": {"name": "r²SCAN", "program": "dft", "known_error": "On metals of V to Ni other than oxides and halides in our tests, it told rightly whether a magnet has a net moment or is an antiferromagnet in 82 of 96, made strong magnets' net moments 14% too large on average, and gave moments to 13 of 22 that have no magnetic order. Its competing phases and elements may have used one too. Put on one zero, their energies agreed within 0.13 meV per atom in nine of ten, but about one magnetic run in fifty ended in another state."}, "notes": ["The moments are spins alone, and a site's is that within a sphere whose radius is about 0.4 of its atom's shortest bond.", "A label such as Ni1 counts that element's sites, in the structure's order.", "Moments that are too large can reverse the polarisation's sign, as they do in iron.", "In our tests r²SCAN made most magnetic metals' net moments too large, a few by over half. A weak moment can be several times too large, and even a large one may not be real."], "caution": "Some of these results are doubtful; see the notes after them.", "values": {"magnetic_order": "ferromagnetic", "kind_of_order_is_decided_in_this_method": true, "net_moment_μB_per_formula_unit": 1.09, "magnetisation_T": 0.14, "site_moments_μB": {"Ni1": 0.44, "Ni2": 0.21, "Ni3": 0.21}, "spin_polarisation_at_fermi_level_percent": -51, "list_of_orders": [{"order": "parallel spins", "energy_meV_per_magnetic_atom": 0}, {"order": "spins opposed in all of the Ni1–Ni1 pairs at 4.97 Å (0.3 μB on only 1/5 of the Ni)", "energy_meV_per_magnetic_atom": 40}, {"order": "no moments", "energy_meV_per_magnetic_atom": 43}]}, "structure": {"cell": {"a": 6.684, "b": 7.344, "c": 3.678}, "sites": [["Ni", "2a", 0, 0, 0], ["Ni", "4e", 0.25, 0.25, 0], ["Ni", "4h", 0.2532, 0, 0.5], ["Zn", "2b", 0.5, 0, 0], ["Zn", "4j", 0, 0.2401, 0.5]], "relaxed_in": "r²SCAN", "starting_structure": "a calculated one from the Alexandria database"}, "ground_state": {"method": "r²SCAN", "program": "dft", "energy_above_hull_meV_per_atom": 28}, "notes_on_the_results": {"notes": ["By their coarse meshes of k-points, the list's energies can be several meV off.", "The polarisation is averaged over about 0.1 eV, and is negative since it favours the minority spin.", "This is the lowest state found from 18 collinear starts. The list's distances and energies, per magnetic atom, are from rougher runs with fewer k-points, on the structure relaxed from parallel spins. With the full k-points, and relaxed only where that promised a gain, the best other state lies 40 meV per magnetic atom higher. The atoms that count as magnetic here are 1/5 of the Ni."]}}